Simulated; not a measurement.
{"formula": "Rb4Mg3H10", "space_group": "Cmce", "property": "point defect", "of": {"defect": "interstitial Cu"}, "method": {"name": "HSE06 supercell at one k-point, with the atoms held where r²SCAN left them after a search in PBEsol, and corrected for its size", "program": "VASP 6.6.1, with our DFT code for the band gap and the permittivities, and pydefect 0.10.1 for the correction", "known_error": "Twelve levels of V to Ni in five semiconductors, none an oxide or halide, lay 0.2 eV too near the valence band on average and up to 0.75."}, "notes": ["Charges from +3 to −3 were calculated, in a supercell of 102 atoms whose images lie 11.4 Å apart. There, at one mean-value k-point, away from Γ, VASP relaxed 16 defect structures with PBEsol, and then, with r²SCAN, the best at each charge that the defect held. A relaxation stops, often at its first step in the second functional, once it is predicted to gain under 4 meV more in the first or 8 meV in the second, and that gain is counted. One that runs out of steps may have up to 50 meV left. The size correction (after Kumagai and Oba) uses a static permittivity of 6.8 to 10.8 by axis.", "Where Cu has a partly filled d or f shell, its levels are less sure, since its structures and spins come from semilocal functionals, and a hybrid too can misplace such a shell.", "No charge more positive than +3 was calculated, though it may reach one, so a level may be missing. Each charge's spin was chosen at a k-point that splits degenerate levels, and in PBEsol unless another came close there, so a higher one may be the true one. Only its likeliest places were calculated, so a lower one may have been missed. Only the nearest neighbours are listed, so longer bonds may be left out.", "The remaining notes are on the crystal's structure and ground state.", "The gap in r²SCAN is typically 20 to 30% too narrow, by our tests."], "caution": "Some of these results are doubtful; see the notes after them.", "structure": {"cell": {"a": 6.004, "b": 14.091, "c": 13.393}, "sites": [["Rb", "8f", 0, 0.04, 0.3611], ["Rb", "8f", 0, 0.243, 0.1042], ["Mg", "4a", 0, 0, 0], ["Mg", "8f", 0, 0.1239, 0.844], ["H", "8e", 0.25, 0.3856, 0.25], ["H", "8f", 0, 0.0252, 0.1447], ["H", "8f", 0, 0.2426, 0.3554], ["H", "16g", 0.2135, 0.0988, 0.9616]], "relaxed_in": "r²SCAN", "starting_structure": "a calculated one from the Materials Project"}, "values": {"host_band_gap_eV": 4.46, "stable_charges": [3, 1, 0, -1], "further_charges_may_be_stable": true, "transition_levels": [{"charges": "+3/+1", "above_valence_band_eV": 0.58, "below_conduction_band_eV": 3.88}, {"charges": "+1/0", "above_valence_band_eV": 3.48, "below_conduction_band_eV": 0.99}, {"charges": "0/-1", "above_valence_band_eV": 3.6, "below_conduction_band_eV": 0.86}]}, "ground_state": {"method": "r²SCAN", "program": "our DFT code", "energy_above_hull_meV_per_atom": 0, "magnetic_order": "none"}, "notes_on_the_results": {"notes": ["VASP then ran HSE06 on six of the defect's structures and on the perfect cell, with the atoms held. Those are the states that were stable in r²SCAN or might become so, with any other spin that lay lowest in PBEsol but that neither of the two could hold, and the hybrid hasn't tested any other charge. The valence-band top is the perfect cell's highest level, moved by r²SCAN's step from its k-point to the true top, and the gap of 4.5 eV is HSE06's by our DFT code.", "As the Fermi level rises through the gap, the defect's charge goes from +3 to +1, then 0, then −1. (+3/+1) lies 0.58 eV above the valence-band top and 3.88 eV below the conduction-band bottom. It takes more than one electron at once (negative U), and there the charge +2 lies 1.00 eV higher. (+1/0) lies 3.48 eV above the valence-band top and 0.99 eV below the conduction-band bottom. (0/−1) lies 3.60 eV above the valence-band top and 0.86 eV below the conduction-band bottom.", "Counting from the valence-band top, the study from r²SCAN's energies, in the same gap, has (+3/+1) at 0.63 eV; (+1/0) at 3.46 eV; (0/−1) at 3.59 eV.", "At a charge of +1, it has 3 H at 1.63 Å, and one Rb atom has moved 0.7 Å away from it. At a charge of 0, with one unpaired electron and 40% of the atoms' spin on one Cu, it has 2 H at 1.61 Å. At a charge of +3, it has 4 H at 1.49 to 1.53 Å, and one H atom has moved 4.0 Å off its site. At a charge of −1, it has 2 H at 1.68 to 1.70 Å, and one H atom has moved 1.2 Å away from it.", "The charge 0 is stable by only 0.06 eV, which is within this method's error, so it may not be stable at all. HSE06 often makes so wide a gap too narrow, by a few tenths of an eV or, in the widest, by over 2 eV, so levels may lie further from one edge or both than is given, and one just inside the true gap may be missed."]}, "run_times": {"this_property": ["Our DFT code, r²SCAN single point (34 atoms, 16 k-points): 17 s on 4 vCPUs (Intel Xeon).", "Our DFT code, HSE06 single point with band energies (34 atoms, 12 k-points, bands at 4 k-points): 3.0 min on 16 vCPUs (Intel Xeon).", "Our DFT code, r²SCAN single point with band energies (34 atoms, 40 k-points, bands at 4 k-points): 16 s on 16 vCPUs (Intel Xeon).", "Our DFT code, r²SCAN DFPT Γ-point phonons, permittivity and Born charges with their ground state (34 atoms, 16 k-points, further k-points of its own for the field's response): 1.7 min on 16 vCPUs (Intel Xeon).", "pydefect, finite-size charge corrections, 25 runs: 2 to 4 s each on 4 vCPUs (AMD EPYC), summing to 71 s.", "Its runs, timed or not, include those on the perfect crystal, and the semilocal search for the defect's structures."]}}